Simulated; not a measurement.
{"series": "Binding of C₃H₄N₂, to give Ga(III) with n × imidazole, at a net charge of +3", "what_changes": "the number of ligands, n", "about": "These values are gathered from the members' own records, and the series may have further members that aren't given here. A pair of members is compared in the methods that have both. The methods disagree on it if two put it in opposite orders, each by more than any stated margin, and it's otherwise too close to tell if one is within that margin. Signs are counted likewise. A percentage is null where the mean size is within the margin. Agreement between methods doesn't show that they're right.", "quantities": [{"quantity": "log₁₀ K of binding, with 12 outer waters", "methods_and_checks": ["Single points in def2-TZVPD and SMD water, with any CCSD(T) in a local approximation (DLPNO) and near its basis limit, on B3LYP-D4's structures and vibrations of the lowest forms that a learned potential proposed, at 25 °C. Any CCSD(T) has ωB97M-V's outer waters. All methods share their arrangements, which scatter by about 6 kJ/mol a solute, so small differences between members may be chance. Against 553 binding constants that were measured, or follow from measured constants, ωB97M-V's values with 12 outer waters were 2.5 powers of ten off on average (50% of their mean size), with a mean error of +1.8. The other methods' average misses were: PBE0-D3(BJ) 3.3, r²SCAN-D4 2.9, CCSD(T) 2.5 (on 131). Between like-charged cases that differ only in the ion or the ligand, the 2741 changes were off by 67% of their measured mean size, and 92% of the 1754 of a power of ten or more had the right sign. Within one oxidation state, the 2708 changes were off by 67% of their measured mean size, and 92% of the 1736 of a power of ten or more had the right sign. The check of ωB97M-V, whose marks were 2 powers of ten, 50% and 85%, was missed."], "members": [{"member": "n = 1", "note": "[Ga(H₂O)₆]³⁺ + C₃H₄N₂ ⇌ [Ga(C₃H₄N₂)(H₂O)₅]³⁺ + H₂O.", "ωB97M-V": 4.7, "PBE0-D3(BJ)": 4.7, "r²SCAN-D4": 3.5, "CCSD(T)": 5.1}, {"member": "n = 2", "note": "[Ga(C₃H₄N₂)(H₂O)₅]³⁺ + C₃H₄N₂ ⇌ [Ga(C₃H₄N₂)₂(H₂O)₄]³⁺ + H₂O.", "ωB97M-V": 3.8, "PBE0-D3(BJ)": 4.0, "r²SCAN-D4": 3.2}, {"member": "n = 3", "note": "[Ga(C₃H₄N₂)₂(H₂O)₄]³⁺ + C₃H₄N₂ ⇌ [Ga(C₃H₄N₂)₃(H₂O)₃]³⁺ + H₂O.", "ωB97M-V": 4.3, "PBE0-D3(BJ)": 4.2, "r²SCAN-D4": 3.3}], "agreement": {"margin": 0.5, "all methods": {"on_each_member's_sign": {"agree": 3, "disagree": 0}, "on_each_pair's_order": {"agree": 0, "disagree": 0, "too_close_to_tell": 3}}, "PBE0-D3(BJ) against ωB97M-V": {"on_each_member's_sign": {"agree": 3, "disagree": 0}, "on_each_pair's_order": {"agree": 1, "disagree": 0, "too_close_to_tell": 2}, "mean_difference": 0.0333, "mean_absolute_difference_as_percent_of_the_mean_size": 2.3, "mean_absolute_difference_in_changes_between_members_as_percent_of_their_mean_size": 33.3}, "r²SCAN-D4 against ωB97M-V": {"on_each_member's_sign": {"agree": 3, "disagree": 0}, "on_each_pair's_order": {"agree": 0, "disagree": 0, "too_close_to_tell": 3}, "mean_difference": -0.933, "mean_absolute_difference_as_percent_of_the_mean_size": 21.9, "mean_absolute_difference_in_changes_between_members_as_percent_of_their_mean_size": 66.7}}}, {"quantity": "log₁₀ K of binding, with no outer waters", "methods_and_checks": ["Single points in def2-TZVPD and SMD water, with any CCSD(T) in a local approximation (DLPNO) and near its basis limit, on B3LYP-D4's structures and vibrations of the lowest forms that a learned potential proposed, at 25 °C. Each species' form was chosen by ωB97M-V, allowing for outer waters, and so needn't be its lowest without them, or in another method. Against 553 binding constants that were measured, or follow from measured constants, ωB97M-V's values with no outer waters were 9.3 powers of ten off on average (185% of their mean size), with a mean error of +9.3. The other methods' average misses were: PBE0-D3(BJ) 10.0, r²SCAN-D4 10.1, LC-ωPBE-D3(BJ) 10.4, CCSD(T) 9.1 (on 188). Between like-charged cases that differ only in the ion or the ligand, the 2741 changes were off by 121% of their measured mean size, and 93% of the 1754 of a power of ten or more had the right sign. Within one oxidation state, the 2708 changes were off by 120% of their measured mean size, and 93% of the 1736 of a power of ten or more had the right sign. The check of ωB97M-V, whose marks were 2 powers of ten, 50% and 85%, was missed."], "members": [{"member": "n = 1", "note": "[Ga(H₂O)₆]³⁺ + C₃H₄N₂ ⇌ [Ga(C₃H₄N₂)(H₂O)₅]³⁺ + H₂O.", "ωB97M-V": 6.3, "PBE0-D3(BJ)": 6.8, "r²SCAN-D4": 5.9, "LC-ωPBE-D3(BJ)": 7.5, "CCSD(T)": 6.8}, {"member": "n = 2", "note": "[Ga(C₃H₄N₂)(H₂O)₅]³⁺ + C₃H₄N₂ ⇌ [Ga(C₃H₄N₂)₂(H₂O)₄]³⁺ + H₂O.", "ωB97M-V": 5.4, "PBE0-D3(BJ)": 5.8, "r²SCAN-D4": 5.1, "LC-ωPBE-D3(BJ)": 6.7}, {"member": "n = 3", "note": "[Ga(C₃H₄N₂)₂(H₂O)₄]³⁺ + C₃H₄N₂ ⇌ [Ga(C₃H₄N₂)₃(H₂O)₃]³⁺ + H₂O.", "ωB97M-V": 6.6, "PBE0-D3(BJ)": 6.9, "r²SCAN-D4": 5.9, "LC-ωPBE-D3(BJ)": 7.7}], "agreement": {"margin": 0.5, "all methods": {"on_each_member's_sign": {"agree": 3, "disagree": 0}, "on_each_pair's_order": {"agree": 2, "disagree": 0, "too_close_to_tell": 1}}, "PBE0-D3(BJ) against ωB97M-V": {"on_each_member's_sign": {"agree": 3, "disagree": 0}, "on_each_pair's_order": {"agree": 2, "disagree": 0, "too_close_to_tell": 1}, "mean_difference": 0.4, "mean_absolute_difference_as_percent_of_the_mean_size": 6.6, "mean_absolute_difference_in_changes_between_members_as_percent_of_their_mean_size": 16.7}, "r²SCAN-D4 against ωB97M-V": {"on_each_member's_sign": {"agree": 3, "disagree": 0}, "on_each_pair's_order": {"agree": 2, "disagree": 0, "too_close_to_tell": 1}, "mean_difference": -0.467, "mean_absolute_difference_as_percent_of_the_mean_size": 7.7, "mean_absolute_difference_in_changes_between_members_as_percent_of_their_mean_size": 33.3}, "LC-ωPBE-D3(BJ) against ωB97M-V": {"on_each_member's_sign": {"agree": 3, "disagree": 0}, "on_each_pair's_order": {"agree": 2, "disagree": 0, "too_close_to_tell": 1}, "mean_difference": 1.2, "mean_absolute_difference_as_percent_of_the_mean_size": 19.7, "mean_absolute_difference_in_changes_between_members_as_percent_of_their_mean_size": 16.7}}}, {"quantity": "the product's shortest bond from the centre to that ligand, in Å", "methods_and_checks": ["B3LYP-D4 in C-PCM water, with no outer waters. Each species' form was chosen by ωB97M-V, allowing for outer waters, and so needn't be its lowest without them, or in another method."], "members": [{"member": "n = 1", "note": "In [Ga(C₃H₄N₂)(H₂O)₅]³⁺.", "B3LYP-D4": 1.976}, {"member": "n = 2", "note": "In [Ga(C₃H₄N₂)₂(H₂O)₄]³⁺.", "B3LYP-D4": 1.994}, {"member": "n = 3", "note": "In [Ga(C₃H₄N₂)₃(H₂O)₃]³⁺.", "B3LYP-D4": 2.006}]}]}